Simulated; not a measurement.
{"formula": "MnSe", "space_group": "P6_3mc", "property": "surface energy and band edges", "of": {"face": "(0 0 0 1)", "terminations": ["Se, with Mn at 0.85 Å beneath it as cut", "Mn, with Se at 0.85 Å beneath it as cut"]}, "method": {"name": "r²SCAN on a slab", "program": "dft"}, "notes": ["The cut breaks 6.8 Mn–Se (2.53 Å) bonds per nm², for the two new faces together.", "The slab's two sides differ, so its energy and stress are their means, and any pair of numbers is in the order of the terminations.", "The slab is bare and stoichiometric. A learned potential (PET-OMat) chose its cut.", "The remaining notes are on the crystal's structure and ground state.", "r²SCAN can choose the wrong magnetic order, or give one to a crystal that really has none."], "caution": "Some of these results are doubtful; see the notes after them.", "values": {"mean_surface_energy_J_per_m2": null, "ionisation_energy_eV": null, "electron_affinity_eV": null}, "structure": {"cell": {"a": 4.133, "c": 6.767}, "sites": [["Mn", "2b", "1/3", "2/3", 0], ["Se", "2b", "1/3", "2/3", 0.3746]], "relaxed_in": "r²SCAN", "starting_structure": "a measured one from the Crystallography Open Database", "slab": {"atoms": 24, "thickness_A": 20.3, "surface_cell": {"a": 4.15, "b": 7.12, "gamma": 90.0}}}, "ground_state": {"method": "r²SCAN", "program": "dft", "energy_above_hull_meV_per_atom": 0, "magnetic_order": "antiferromagnetic"}, "notes_on_the_results": {"notes": ["As cut, the slab has an electric field inside, from a polar cut or from charge that passes between its sides, and it wasn't relaxed. Another termination of this face needn't have one. Such a field tilts a slab's levels, and makes its energy depend on its thickness. So its figures are unreliable, and none is given as a value.", "The remaining notes are on the crystal's structure and ground state.", "In its magnetic order, a distortion strains the crystal by up to 0.5%, which is averaged out in the structure that is given.", "Without a U, the gap in r²SCAN of a compound with moments on an open d shell can be several times too narrow."], "on_the_method": {"known_error": "None applies, since it gives no value."}}, "run_times": {"this_property": ["The learned potential PET-OMat, first guess at the structure, which DFT may not use (8 atoms): 9 s on 4 vCPUs (AMD EPYC).", "The learned potential PET-OMat, screening and relaxations of candidate slabs, 4 runs (at most 96 atoms): from 36 s (1 face) to 4.9 min (12 faces) on 16 vCPUs, summing to 7.2 min.", "r²SCAN relaxation in a fixed cell, 4 runs (spin-polarised, cell with vacuum): from 26 s (16 atoms, 12 k-points, 5 steps) to 57 s (40 atoms, 9 k-points, 4 steps) on 16 vCPUs (AMD EPYC), summing to 2.9 min.", "r²SCAN single point, 8 runs (spin-polarised): from 8 s (8 atoms, 54 k-points) to 96 s (24 atoms, 15 k-points, cell with vacuum) on 4 vCPUs (AMD EPYC), summing to 4.4 min.", "r²SCAN single point, 10 runs (spin-polarised): from 24 s (24 atoms, 15 k-points, cell with vacuum) to 6.8 min (48 atoms, 49 k-points, cell with vacuum) on 16 vCPUs (AMD EPYC), summing to 22 min.", "r²SCAN single point with band energies, 2 runs (spin-polarised, cell with vacuum): 85 s (24 atoms, 15 k-points, bands at 26 k-points) and 95 s (40 atoms, 9 k-points, bands at 16 k-points) on 16 vCPUs (AMD EPYC).", "r²SCAN single point with band energies (8 atoms, 45 k-points, bands at 1 k-point, spin-polarised): 10 s on 4 vCPUs (AMD EPYC).", "HSE06 single point with band energies (8 atoms, 45 k-points, bands at 4 k-points, spin-polarised): 29 s on 16 vCPUs (AMD EPYC).", "HSE06 single point, 2 runs (spin-polarised, cell with vacuum): 6.3 min (16 atoms, 6 k-points) and 21 min (24 atoms, 4 k-points) on 16 vCPUs (AMD EPYC).", "Together these used 17 vCPU-hours.", "These runs were for 5 cuts of its faces together."]}}